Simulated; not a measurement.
{"material": "amorphous Si₅₀B₃₉Ge₁₁ oxide", "nominal_atomic_percent": {"B": 13.9, "Ge": 3.92, "O": 64.35, "Si": 17.83}, "how_its_cells_were_made": "The learned potential PET-MAD-S 1.6 cooled 6 melts of about 101 atoms (starting temperature 4000 to 4400 K) at 110 to 120 K/ps, with its pressure corrected to DFT's, to 45% of their starting temperature, and then to 300 K in a few ps. VASP, in r²SCAN+rVV10 without spin, then relaxed each glass's atoms and volume at 0 K. Springs kept the hot anions from pairing. So fast a quench leaves more disorder than a real glass has, and the composition may really crystallise or unmix.", "cell": "Number 6 of 6. One cell's values scatter about the glass's.", "atoms_in_the_cell": {"B": 14, "Ge": 4, "O": 65, "Si": 18}, "structure": {"method": "A learned potential's quench, last relaxed in r²SCAN+rVV10 by our DFT code.", "cubic_cell_side_angstrom": 11.438, "positions_angstrom": {"B": [[6.35, 9.12, 4.05], [0.07, 9.38, 0.13], [2.1, 9.98, 3.01], [8.58, 3.32, 1.42], [1.15, 2.61, 9.55], [3.52, 2.91, 10.35], [6.43, 7.28, 2.35], [8.95, 0.77, 1.58], [3.91, 8.71, 3.94], [7.1, 8.73, 6.18], [4.69, 2.23, 6.96], [1.46, 2.33, 4.53], [6.98, 4.75, 2.95], [11.22, 4.25, 4.8]], "Ge": [[5.35, 8.67, 0.09], [3.41, 5.91, 3.19], [5.89, 8.61, 8.6], [9.92, 2.92, 10.29]], "O": [[4.41, 9.56, 8.58], [6.52, 8.7, 10.23], [7.05, 7.36, 5.99], [7.89, 4.32, 2.03], [3.89, 4.52, 4.09], [10.62, 6.5, 10.8], [7.53, 5.13, 7.44], [5.4, 5.31, 6.02], [5.88, 7.38, 1.11], [6.85, 8.39, 3.03], [4.85, 2.75, 5.71], [9.73, 1.2, 10.33], [0.97, 6.5, 6.47], [2.8, 9.98, 1.83], [8.2, 0.12, 0.64], [8.33, 5.84, 9.79], [5.01, 9.49, 4.13], [0.76, 1.44, 1.64], [0.19, 3.22, 10.3], [5.64, 6.93, 8.14], [3.79, 5.67, 1.51], [4.15, 7.37, 3.76], [6.56, 6.05, 2.93], [1.53, 5.71, 0.19], [0.15, 7.83, 4.21], [2.34, 2.28, 10.13], [10.94, 4.32, 6.15], [9.99, 0.12, 2.21], [0.97, 2.3, 8.23], [3.81, 8.24, 10.74], [1.43, 1.74, 5.74], [0.9, 10.64, 3.13], [5.77, 2.14, 7.8], [10.13, 7.1, 6.26], [7.06, 1.22, 9.93], [10.74, 5.27, 4.01], [3.47, 1.8, 7.41], [6.58, 3.83, 9.6], [5.11, 10.29, 0.76], [2.65, 9.25, 4.02], [1.68, 11.31, 7.56], [1.7, 5.94, 3.3], [3.38, 1.02, 1.28], [1.86, 9.09, 8.93], [3.05, 10.72, 10.66], [0.9, 8.3, 0.27], [4.66, 2.17, 10.23], [7.16, 9.53, 5.08], [11.09, 6.7, 1.86], [8.66, 2.06, 1.94], [9.05, 3.46, 8.88], [2.35, 3.49, 1.44], [8.49, 10.49, 9.59], [6.97, 9.3, 7.42], [0.59, 9.16, 6.52], [10.93, 10.22, 8.63], [6.47, 3.93, 3.93], [10.59, 5.68, 8.41], [0.53, 3.28, 4.19], [0.44, 10.61, 0.56], [3.56, 4.23, 10.71], [2.38, 1.92, 3.59], [9.43, 8.05, 8.92], [10.27, 9.26, 11.02], [9.23, 3.68, 0.26]], "Si": [[0.91, 9.94, 7.9], [2.25, 1.98, 1.97], [9.77, 9.52, 9.51], [9.74, 6.56, 9.48], [1.91, 1.43, 7.23], [3.58, 10.92, 0.76], [0.13, 11.42, 1.92], [0.35, 6.78, 0.4], [6.41, 6.18, 6.91], [5.2, 4.12, 4.94], [7.85, 4.56, 8.93], [3.24, 9.4, 9.72], [2.79, 4.79, 0.59], [0.19, 6.45, 3.34], [0.14, 7.79, 5.83], [10.96, 5.79, 6.86], [6.02, 2.32, 9.39], [8.32, 0.39, 10.48]]}}, "density": {"method": "The volume that VASP's r²SCAN+rVV10 gave after the learned potential's quench.", "known_error": "It was 4% from the measured density (root mean square) in 45 oxide glasses and dense films.", "g_per_cm3": 2.21}, "thermal_conductivity": {"method": "Calculated by the harmonic theory of Allen and Feldman, in r²SCAN+rVV10 without spin, by our plane-wave PAW DFT code. That relaxed the cell's atoms again at its volume, to 0.003 eV/Å, and found its force constants by perturbation theory, at 500 eV and Γ. They were interpolated to 4×4×4 wavevectors, with the long-ranged forces of the Born charges. A mode's diffusivity sums its couplings to the others by the heat flux, and we gave that sum's delta function a Gaussian's standard deviation of 1.7 meV, which is four spacings of the lower half of the modes. The modes have Bose–Einstein statistics, and the structure is frozen at every temperature. Anharmonicity, the long free paths of sound waves, any electrons' heat and a film's interfaces are left out.", "known_error": "It usually reads low, and it failed its check on films. For about 55 bulk oxide glasses at room temperature, it gave a median 0.8 of the measured value, and 0.65 to 1.1 for eight in ten. About a quarter of those were measured as diffusivities, which we multiplied by our own heat capacities. For 19 oxide and nitride films the median was 0.8 too, but that range was 0.5 to 1.6, and it predicted the changes between one laboratory's films no better than assuming none. In–Zn and In–Ga–Zn oxides read 0.45 to 0.75, and no oxide of Hf or Zr could be checked. Other temperatures are nearly unchecked, and the cold values can be much lower still, as Si₃N₄'s was at 100 K.", "at_300_k_w_per_m_k": 0.642, "along_x_y_and_z_at_300_k_w_per_m_k": [0.531, 0.664, 0.73], "by_temperature_w_per_m_k": {"100 K": 0.352, "150 K": 0.462, "200 K": 0.539, "250 K": 0.596, "300 K": 0.642, "400 K": 0.708, "500 K": 0.754, "600 K": 0.786}}, "dielectric_response": {"method": "Perturbation theory in r²SCAN+rVV10 by our DFT code, on a shifted 2×2×2 mesh, with the ions' part from the harmonic modes at Γ. One soft mode can dominate that part in a cell.", "known_error": "These weren't themselves checked against measurements. In 356 oxide cells both constants were a median 2% above those of a method in VASP, whose static constant erred by about 25% against measured oxides. That one was 1.6 to 1.8 times too high for five of nine films with much La or Zr, and only 0.4 to 0.6 of the four highest measured constants, those of Nb₂O₅, SrTa₂O₆, LaLuO₃ and a bismuth borate.", "electronic_dielectric_constant": 2.13, "static_dielectric_constant": 3.6, "mean_born_charges_e": {"B": 2.24, "Ge": 3.04, "O": -1.55, "Si": 3.17}}, "run_times": ["r²SCAN+rVV10 relaxation, perturbation theory with a field and Allen–Feldman sums in our DFT code (101 atoms): 417 s on 16 vCPUs (AMD EPYC)."]}